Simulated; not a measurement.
{"formula": "FeSi", "space_group": "P2_13", "property": "a calculation that gave no result", "of": {"calculation": "a calculation of masses in HSE06", "settings": {"carriers": "both"}}, "method": {"name": "a calculation of masses in HSE06, for the crystal as relaxed in r²SCAN", "program": "dft"}, "notes": ["The remaining notes are on the crystal's structure and ground state.", "r²SCAN can give a metal moments that are too large, or that the real one lacks, and can choose the wrong order."], "caution": "The crystal's structure or ground state is in some doubt; see the notes after the results.", "structure": {"cell": {"a": 4.445}, "sites": [["Fe", "4a", 0.1109, 0.1109, 0.1109], ["Si", "4a", 0.4052, 0.4052, 0.4052]], "relaxed_in": "r²SCAN", "starting_structure": "a calculated one from the Materials Project"}, "ground_state": {"method": "r²SCAN", "program": "dft", "energy_above_hull_meV_per_atom": 0, "magnetic_order": "antiferromagnetic", "kind_of_order_is_decided_in_this_method": false}, "notes_on_the_results": {"notes": ["It was stopped before it finished.", "The remaining notes are on the crystal's structure and ground state.", "The magnetic order is undecided, since the lowest states are too close to rank with confidence.", "In its magnetic order, a distortion strains the crystal by up to 1.5% and shifts atoms by up to 0.05 Å, which is averaged out in the structure that is given."]}, "run_times": {"this_calculation": ["HSE06 single point with band energies, 153 runs (16 atoms, 90 k-points, spin-polarised): from 19 min (bands at 7 k-points) to 76 min (bands at 8 k-points) on 16 vCPUs, summing to 78 h."]}}